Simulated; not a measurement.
{"series": "AlF2* → AlF* + F*, on the clean faces of conductors", "what_changes": "the face", "about": "These values are gathered from the members' own records, and the series may have further members that aren't given here. A pair of members is compared in the methods that have both. The methods disagree on it if two put it in opposite orders, each by more than any stated margin, and it's otherwise too close to tell if one is within that margin. Signs are counted likewise. A percentage is null where the mean size is within the margin. Agreement between methods doesn't show that they're right.", "quantities": [{"quantity": "the reaction's energy, in eV", "methods_and_checks": ["Plane-wave PAW DFT. rev-vdW-DF2 made the structures and vibrations, from starts that learned potentials proposed, and r²SCAN+rVV10, optB88-vdW and RPBE are single points on those structures. optB88-vdW is close kin to rev-vdW-DF2, so their agreement shows little, and RPBE has no dispersion, so it binds large fragments too weakly. A star marks what is adsorbed. Each fragment is alone in its cell on a clean face, where a film that grows is crowded and rough. Energies are electronic, with no zero-point energy unless they say so. Against 9 binding energies of H, O and small molecules on Ru, Rh and Ir, derived from measurements, the mean absolute error was 0.33 eV (29% of the mean size) in rev-vdW-DF2, 0.49 (43%) in r²SCAN+rVV10, 0.33 (29%) in optB88-vdW and 0.29 (25%) in RPBE. In rev-vdW-DF2, all of them were too strong. RPBE's error is mostly that of NH₃ and two alkanes, which it binds too weakly or not at all. In rev-vdW-DF2, 7 differences between them of over 0.2 eV (0.61 on average) were 25% off, and 100% had the right sign. So rev-vdW-DF2 missed our pass mark (0.2 eV and 25%, with differences under 50% off and 85% right in sign). Trends between faces are barely tested. No measured case had a halogen, a precursor or a large ligand, or was on Mo or a compound. In all 26 whole reactions that were checked against tabulated enthalpies (of metal halides, carbonyls and RuO₄), all four methods put the way from the gaseous precursor to the film too far uphill, by a mean 1.6 to 1.9 eV a molecule (47% to 57% of the mean size). Their spread doesn't show this error, and how it's shared among the steps is unknown."], "members": [{"member": "Al₃Ta(110)", "rev-vdW-DF2": 0.71, "r²SCAN+rVV10": 0.87, "optB88-vdW": 0.71, "RPBE": 0.56}, {"member": "Al₃Ti(110)", "rev-vdW-DF2": 0.54, "r²SCAN+rVV10": 0.59, "optB88-vdW": 0.55, "RPBE": 0.52}, {"member": "CoAl(110)", "rev-vdW-DF2": 0.54, "r²SCAN+rVV10": 0.42, "optB88-vdW": 0.56, "RPBE": 0.6}, {"member": "D0₂₃-ZrAl₃(110)", "rev-vdW-DF2": 0.34, "r²SCAN+rVV10": 0.28, "optB88-vdW": 0.37, "RPBE": 0.29}, {"member": "Ir(111)", "rev-vdW-DF2": 1.07, "r²SCAN+rVV10": 1.1, "optB88-vdW": 1.12, "RPBE": 1.07}, {"member": "IrAl(110)", "rev-vdW-DF2": 0.85, "r²SCAN+rVV10": 0.94, "optB88-vdW": 0.83, "RPBE": 0.74}, {"member": "Mo(110)", "rev-vdW-DF2": 0.16, "r²SCAN+rVV10": 0.11, "optB88-vdW": 0.18, "RPBE": 0.23}, {"member": "Mo(111)", "rev-vdW-DF2": 0.4, "r²SCAN+rVV10": 0.5, "optB88-vdW": 0.41, "RPBE": 0.25}, {"member": "Mo(321)", "rev-vdW-DF2": -0.3, "r²SCAN+rVV10": -0.35, "optB88-vdW": -0.27, "RPBE": -0.36}, {"member": "NiAl(100)", "rev-vdW-DF2": -0.36, "r²SCAN+rVV10": -0.34, "optB88-vdW": -0.38, "RPBE": -0.51}, {"member": "NiAl(110)", "rev-vdW-DF2": 0.82, "r²SCAN+rVV10": 0.92, "optB88-vdW": 0.8, "RPBE": 0.72}, {"member": "Ni₂Al₃(10-11)", "rev-vdW-DF2": -0.25, "r²SCAN+rVV10": -0.27, "optB88-vdW": -0.23, "RPBE": -0.39}, {"member": "Pt(111)", "rev-vdW-DF2": 1.44, "r²SCAN+rVV10": 1.4, "optB88-vdW": 1.51, "RPBE": 1.51}, {"member": "Rh(100)", "rev-vdW-DF2": 0.49, "r²SCAN+rVV10": 0.41, "optB88-vdW": 0.52, "RPBE": 0.56}, {"member": "Rh(111)", "rev-vdW-DF2": 1.05, "r²SCAN+rVV10": 1.01, "optB88-vdW": 1.1, "RPBE": 1.16}, {"member": "Rh(211)", "rev-vdW-DF2": 0.3, "r²SCAN+rVV10": 0.25, "optB88-vdW": 0.36, "RPBE": 0.28}, {"member": "RhAl(110)", "rev-vdW-DF2": 0.68, "r²SCAN+rVV10": 0.71, "optB88-vdW": 0.68, "RPBE": 0.6}, {"member": "Ru(0001)", "rev-vdW-DF2": 0.76, "r²SCAN+rVV10": 0.77, "optB88-vdW": 0.81, "RPBE": 0.84}, {"member": "RuAl(100)", "rev-vdW-DF2": 0.41, "r²SCAN+rVV10": 0.57, "optB88-vdW": 0.4, "RPBE": 0.26}, {"member": "RuAl(110)", "rev-vdW-DF2": 0.42, "r²SCAN+rVV10": 0.44, "optB88-vdW": 0.44, "RPBE": 0.48}, {"member": "W(110)", "rev-vdW-DF2": 0.24, "r²SCAN+rVV10": 0.22, "optB88-vdW": 0.27, "RPBE": 0.27}, {"member": "γ-TiAl(110)", "rev-vdW-DF2": 0.42, "r²SCAN+rVV10": 0.5, "optB88-vdW": 0.43, "RPBE": 0.46}], "agreement": {"margin": 0.05, "all methods but RPBE": {"on_each_member's_sign": {"agree": 22, "disagree": 0}, "on_each_pair's_order": {"agree": 198, "disagree": 7, "too_close_to_tell": 26}}, "all methods": {"on_each_member's_sign": {"agree": 22, "disagree": 0}, "on_each_pair's_order": {"agree": 185, "disagree": 14, "too_close_to_tell": 32}}, "r²SCAN+rVV10 against rev-vdW-DF2": {"on_each_member's_sign": {"agree": 22, "disagree": 0}, "on_each_pair's_order": {"agree": 204, "disagree": 6, "too_close_to_tell": 21}, "mean_difference": 0.0145, "mean_absolute_difference_as_percent_of_the_mean_size": 11.0, "mean_absolute_difference_in_changes_between_members_as_percent_of_their_mean_size": 17.6}, "optB88-vdW against rev-vdW-DF2": {"on_each_member's_sign": {"agree": 22, "disagree": 0}, "on_each_pair's_order": {"agree": 210, "disagree": 0, "too_close_to_tell": 21}, "mean_difference": 0.02, "mean_absolute_difference_as_percent_of_the_mean_size": 4.6, "mean_absolute_difference_in_changes_between_members_as_percent_of_their_mean_size": 6.0}, "RPBE against rev-vdW-DF2": {"on_each_member's_sign": {"agree": 22, "disagree": 0}, "on_each_pair's_order": {"agree": 196, "disagree": 2, "too_close_to_tell": 33}, "mean_difference": -0.0268, "mean_absolute_difference_as_percent_of_the_mean_size": 14.1, "mean_absolute_difference_in_changes_between_members_as_percent_of_their_mean_size": 21.1}}}, {"quantity": "the barrier, as the rise from the reactants to the highest of them, the top and the products, in eV", "methods_and_checks": ["Plane-wave PAW DFT. rev-vdW-DF2 made the structures and vibrations, from starts that learned potentials proposed, and r²SCAN+rVV10, optB88-vdW and RPBE are single points on those structures. optB88-vdW is close kin to rev-vdW-DF2, so their agreement shows little, and RPBE has no dispersion, so it binds large fragments too weakly. A star marks what is adsorbed. Each fragment is alone in its cell on a clean face, where a film that grows is crowded and rough. Energies are electronic, with no zero-point energy unless they say so. Against 15 barriers of small molecules on Ru, Rh, Ir and NiAl, derived from measurements (three are those of functionals that match molecular beams, one of them RPBE), the mean absolute error was 0.41 eV (46% of the mean size) in rev-vdW-DF2, 0.50 (55%) in r²SCAN+rVV10, 0.35 (39%) in optB88-vdW and 0.16 (18%) in RPBE. On average rev-vdW-DF2 put the 7 from the gas 0.56 eV (77%) too low, the 5 splittings on the surface 0.29 eV (31%) too low and the 3 recombinations 0.28 eV (22%) too high. In rev-vdW-DF2, 29 differences between them of over 0.2 eV (0.87 on average) were 58% off, and 86% had the right sign. So rev-vdW-DF2 missed our pass mark (0.2 eV and 25%, with differences under 50% off and 85% right in sign). RPBE met it. Trends between faces are barely tested. No measured case had a halogen, a precursor or a large ligand, or was on Mo or a silicide. In all 26 whole reactions that were checked against tabulated enthalpies (of metal halides, carbonyls and RuO₄), all four methods put the way from the gaseous precursor to the film too far uphill, by a mean 1.6 to 1.9 eV a molecule (47% to 57% of the mean size). Their spread doesn't show this error, and how it's shared among the steps is unknown."], "members": [{"member": "Al₃Ta(110)", "rev-vdW-DF2": 0.71, "r²SCAN+rVV10": 0.87, "optB88-vdW": 0.71, "RPBE": 0.67}, {"member": "Al₃Ti(110)", "rev-vdW-DF2": 0.59, "r²SCAN+rVV10": 0.69, "optB88-vdW": 0.6, "RPBE": 0.59}, {"member": "CoAl(110)", "rev-vdW-DF2": 0.66, "r²SCAN+rVV10": 0.59, "optB88-vdW": 0.67, "RPBE": 0.69}, {"member": "D0₂₃-ZrAl₃(110)", "rev-vdW-DF2": 0.57, "r²SCAN+rVV10": 0.66, "optB88-vdW": 0.58, "RPBE": 0.52}, {"member": "Ir(111)", "rev-vdW-DF2": 1.25, "r²SCAN+rVV10": 1.31, "optB88-vdW": 1.29, "RPBE": 1.26}, {"member": "IrAl(110)", "rev-vdW-DF2": 0.99, "r²SCAN+rVV10": 1.14, "optB88-vdW": 0.97, "RPBE": 0.93}, {"member": "Mo(110)", "rev-vdW-DF2": 0.5, "r²SCAN+rVV10": 0.53, "optB88-vdW": 0.51, "RPBE": 0.56}, {"member": "Mo(111)", "rev-vdW-DF2": 0.7, "r²SCAN+rVV10": 0.84, "optB88-vdW": 0.71, "RPBE": 0.5}, {"member": "Mo(321)", "rev-vdW-DF2": 0.1, "r²SCAN+rVV10": 0.09, "optB88-vdW": 0.13, "RPBE": 0.12}, {"member": "NiAl(100)", "rev-vdW-DF2": 0.4, "r²SCAN+rVV10": 0.56, "optB88-vdW": 0.38, "RPBE": 0.36}, {"member": "NiAl(110)", "rev-vdW-DF2": 0.82, "r²SCAN+rVV10": 0.95, "optB88-vdW": 0.8, "RPBE": 0.75}, {"member": "Ni₂Al₃(10-11)", "rev-vdW-DF2": 0.44, "r²SCAN+rVV10": 0.44, "optB88-vdW": 0.43, "RPBE": 0.4}, {"member": "Pt(111)", "rev-vdW-DF2": 1.62, "r²SCAN+rVV10": 1.56, "optB88-vdW": 1.7, "RPBE": 1.79}, {"member": "Rh(100)", "rev-vdW-DF2": 0.84, "r²SCAN+rVV10": 0.84, "optB88-vdW": 0.86, "RPBE": 0.88}, {"member": "Rh(111)", "rev-vdW-DF2": 1.21, "r²SCAN+rVV10": 1.25, "optB88-vdW": 1.25, "RPBE": 1.26}, {"member": "Rh(211)", "rev-vdW-DF2": 0.74, "r²SCAN+rVV10": 0.77, "optB88-vdW": 0.79, "RPBE": 0.71}, {"member": "RhAl(110)", "rev-vdW-DF2": 0.85, "r²SCAN+rVV10": 0.97, "optB88-vdW": 0.83, "RPBE": 0.79}, {"member": "Ru(0001)", "rev-vdW-DF2": 0.97, "r²SCAN+rVV10": 1.01, "optB88-vdW": 1.01, "RPBE": 1.05}, {"member": "RuAl(100)", "rev-vdW-DF2": 0.59, "r²SCAN+rVV10": 0.8, "optB88-vdW": 0.54, "RPBE": 0.52}, {"member": "RuAl(110)", "rev-vdW-DF2": 0.45, "r²SCAN+rVV10": 0.44, "optB88-vdW": 0.46, "RPBE": 0.48}, {"member": "W(110)", "rev-vdW-DF2": 0.5, "r²SCAN+rVV10": 0.55, "optB88-vdW": 0.53, "RPBE": 0.47}, {"member": "γ-TiAl(110)", "rev-vdW-DF2": 0.61, "r²SCAN+rVV10": 0.72, "optB88-vdW": 0.62, "RPBE": 0.58}], "agreement": {"margin": 0.05, "all methods but RPBE": {"on_each_member's_sign": {"agree": 22, "disagree": 0}, "on_each_pair's_order": {"agree": 189, "disagree": 9, "too_close_to_tell": 33}}, "all methods": {"on_each_member's_sign": {"agree": 22, "disagree": 0}, "on_each_pair's_order": {"agree": 176, "disagree": 16, "too_close_to_tell": 39}}, "r²SCAN+rVV10 against rev-vdW-DF2": {"on_each_member's_sign": {"agree": 22, "disagree": 0}, "on_each_pair's_order": {"agree": 194, "disagree": 3, "too_close_to_tell": 34}, "mean_difference": 0.0668, "mean_absolute_difference_as_percent_of_the_mean_size": 11.0, "mean_absolute_difference_in_changes_between_members_as_percent_of_their_mean_size": 24.2}, "optB88-vdW against rev-vdW-DF2": {"on_each_member's_sign": {"agree": 22, "disagree": 0}, "on_each_pair's_order": {"agree": 203, "disagree": 0, "too_close_to_tell": 28}, "mean_difference": 0.0118, "mean_absolute_difference_as_percent_of_the_mean_size": 3.4, "mean_absolute_difference_in_changes_between_members_as_percent_of_their_mean_size": 8.9}, "RPBE against rev-vdW-DF2": {"on_each_member's_sign": {"agree": 22, "disagree": 0}, "on_each_pair's_order": {"agree": 190, "disagree": 3, "too_close_to_tell": 38}, "mean_difference": -0.0105, "mean_absolute_difference_as_percent_of_the_mean_size": 7.5, "mean_absolute_difference_in_changes_between_members_as_percent_of_their_mean_size": 21.4}}}]}